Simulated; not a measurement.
{"material": "amorphous Al₅₃Hf₂₁Sc₂₀Si₆ oxide", "family": "amorphous high-κ oxides", "design": {"base": "Al", "second": "Hf", "second_percent": 21, "third": "Si", "third_percent": 6, "fourth": "Sc", "fourth_percent": 20, "nitrogen": 0}, "nominal_atomic_percent": {"Al": 20.11, "Hf": 7.97, "O": 62.05, "Sc": 7.59, "Si": 2.28}, "method": "One cell of this glass, which learned potentials quenched from the melt and DFT then relaxed. One cell's values scatter about the glass's. Springs kept the hot anions from pairing. So fast a quench leaves more disorder than a real glass has, and the composition may really crystallise or unmix. VASP then calculated the cells in r²SCAN+rVV10 at one k-point, without spin. A cell counts as relaxed if no force is over 0.15 eV/Å. A learned potential proposes how the ions follow a strain or a field, and directions in which it slides are pinned. That can leave one cell's modulus a fifth too high. The moduli are Voigt's averages, an upper bound. Neighbours are counted within 1.32 times the cation's usual distance to its three nearest anions, and their means are over the cations. The mean bond length averages each kind of bond's median. The formation energy is from the elements' crystals and molecules, whose runs had their own cutoff and k-meshes, with no correction. The electrons' responses are plain r²SCAN's. The spectrum is of independent electrons on a finer mesh, with the empty bands raised by HSE06's shift. Tauc's line is fitted where α is 30,000 to 200,000 per cm, and no gap is given where it ends well below the cells' lowest transitions. The index is at 633 nm, from ε∞ in a finite field, with that spectrum's dispersion.", "check_against_measurements": {"summary": "Against measurements on dense films and bulk glasses of oxides and oxynitrides, this method's mean error, and its root-mean-square error in a change, were: density 1% low and 5% (45 cases); Young's modulus 18% low and 21% (29 cases); index 1% high and 3% (34 cases); dielectric constant κ 3% low and 37% (76 cases); Tauc gap 13% low and 23% (31 cases, and 1 with no value). Over amorphous materials of all sorts, they were 1% high and 2% for 50 bond lengths, and 1% high and 13% for 53 coordination numbers. No formation energy or thermal conductivity was compared.", "properties": {"density": {"bar": "met", "least_change_taken_as_resolved": "12%"}, "Young's modulus": {"bar": "missed, with an error in a change of 21% (23% among films), against a bar of 11% and 64% for predicting no change", "least_change_taken_as_resolved": "26%"}, "refractive index": {"bar": "missed, with an error in a change of 4.1% among films, against a bar of 3.5% and 19% for predicting no change", "least_change_taken_as_resolved": "7%"}, "dielectric constant κ": {"bar": "missed, with an error in a change of 37% (45% among films), against a bar of 15% and 90% for predicting no change", "least_change_taken_as_resolved": "57%"}, "Tauc gap": {"bar": "missed, with an error in a change of 23%, against a bar of 9% and 39% for predicting no change", "least_change_taken_as_resolved": "26%"}, "mean bond length": {"bar": "missed, with an error in a change of 2.7% among films, against a bar of 2% and 22% for predicting no change", "least_change_taken_as_resolved": "4%"}, "mean coordination number": {"bar": "missed, with an error in a change of 13% (15% among films), against a bar of 10% and 69% for predicting no change", "least_change_taken_as_resolved": "17%"}}}, "atoms_in_the_cell": {"Al": 20, "Hf": 8, "O": 62, "Sc": 8, "Si": 2}, "density_g_per_cm3": 4.867, "youngs_modulus_gpa": 138.46, "mean_coordination": 5.053, "mean_bond_length_angstrom": 1.933, "formation_energy_ev_per_atom": -3.45, "static_dielectric_constant": 12.201, "refractive_index": 1.855, "tauc_gap_ev": 5.876, "bulk_modulus_gpa": 119.605, "shear_modulus_gpa": 52.966, "electronic_dielectric_constant": 3.366, "hse06_gap_between_levels_at_gamma_ev": 5.888, "failures": [], "structure_from_the_learned_potential": {"cubic_cell_side_angstrom": 10.492, "positions_angstrom": {"Al": [[2.94, 1.567, 7.049], [0.141, 0.417, 0.774], [2.378, 2.184, 10.061], [1.612, 2.678, 2.501], [9.516, 6.145, 3.364], [3.559, 0.741, 3.925], [8.335, 4.275, 5.725], [4.267, 8.022, 2.972], [8.112, 0.584, 10.085], [5.75, 2.545, 3.058], [8.358, 0.671, 2.844], [3.824, 4.959, 9.394], [3.699, 6.139, 6.848], [5.768, 10.31, 1.737], [3.704, 9.929, 9.227], [7.276, 8.059, 2.573], [1.944, 8.291, 0.481], [1.955, 6.134, 2.421], [5.785, 2.197, 6.295], [1.479, 6.854, 5.267]], "Hf": [[9.285, 3.083, 8.822], [5.457, 7.659, 10.093], [6.888, 9.562, 7.518], [5.535, 2.093, 9.62], [9.751, 9.404, 5.554], [6.436, 5.278, 7.817], [3.686, 4.347, 4.03], [0.653, 10.347, 8.309]], "O": [[7.064, 7.014, 8.873], [3.099, 2.475, 3.441], [1.784, 0.455, 3.624], [8.67, 4.718, 4.037], [2.66, 3.898, 10.259], [1.425, 1.699, 1.0], [5.356, 9.413, 8.894], [7.173, 7.53, 0.9], [9.946, 1.062, 9.484], [4.962, 8.773, 1.454], [3.488, 6.44, 3.22], [4.591, 2.05, 7.689], [1.718, 6.576, 0.742], [0.053, 8.663, 7.376], [2.74, 10.118, 7.749], [3.363, 8.39, 9.983], [7.483, 2.241, 2.949], [9.997, 6.599, 9.547], [0.251, 6.167, 6.356], [5.26, 5.732, 6.064], [6.682, 0.701, 6.522], [4.788, 5.728, 0.483], [8.951, 0.888, 1.184], [8.532, 7.557, 3.73], [4.625, 6.451, 8.526], [7.231, 9.822, 2.641], [1.768, 1.742, 8.474], [7.247, 4.692, 1.103], [2.862, 4.955, 7.876], [5.18, 2.882, 4.756], [1.045, 9.645, 10.246], [9.688, 3.316, 6.375], [0.048, 9.729, 2.166], [3.879, 9.351, 4.06], [7.962, 5.888, 6.426], [5.595, 8.44, 6.343], [2.131, 4.396, 2.482], [3.757, 0.765, 5.675], [0.388, 4.245, 8.595], [8.125, 4.704, 8.842], [8.195, 9.709, 8.991], [4.986, 0.942, 2.811], [6.947, 3.54, 6.6], [10.482, 2.727, 3.185], [9.625, 5.634, 1.676], [7.501, 2.008, 9.135], [6.414, 0.549, 0.306], [9.241, 0.429, 4.339], [5.91, 7.476, 3.521], [3.769, 1.007, 10.069], [10.451, 0.527, 6.536], [2.794, 7.56, 6.275], [9.729, 3.538, 0.241], [5.297, 2.986, 0.966], [0.914, 8.69, 4.588], [5.377, 4.419, 2.859], [2.554, 5.276, 5.403], [8.175, 8.468, 6.327], [2.311, 8.586, 2.226], [0.739, 6.404, 3.674], [1.844, 2.584, 5.989], [5.372, 4.057, 9.072]], "Sc": [[8.872, 3.656, 2.128], [0.113, 1.969, 5.096], [9.435, 6.955, 7.664], [0.62, 5.066, 10.39], [1.224, 4.344, 6.828], [8.3, 6.098, 10.485], [6.709, 7.159, 5.308], [3.829, 9.245, 6.044]], "Si": [[1.283, 9.482, 3.155], [5.658, 4.564, 1.249]]}}, "structure_relaxed_by_dft": {"cubic_cell_side_angstrom": 10.481, "positions_angstrom": {"Al": [[2.933, 1.574, 7.04], [0.14, 0.42, 0.772], [2.372, 2.177, 10.048], [1.617, 2.681, 2.49], [9.512, 6.133, 3.367], [3.555, 0.74, 3.921], [8.323, 4.274, 5.719], [4.259, 8.018, 2.968], [8.107, 0.597, 10.073], [5.73, 2.544, 3.049], [8.35, 0.672, 2.846], [3.827, 4.956, 9.392], [3.694, 6.134, 6.845], [5.759, 10.3, 1.73], [3.697, 9.911, 9.22], [7.279, 8.053, 2.573], [1.942, 8.275, 0.475], [1.955, 6.13, 2.418], [5.779, 2.197, 6.292], [1.476, 6.851, 5.263]], "Hf": [[9.27, 3.083, 8.782], [5.453, 7.653, 10.087], [6.885, 9.542, 7.515], [5.525, 2.086, 9.614], [9.747, 9.385, 5.556], [6.424, 5.277, 7.811], [3.682, 4.343, 4.033], [0.647, 10.337, 8.304]], "O": [[7.064, 7.02, 8.853], [3.101, 2.47, 3.428], [1.779, 0.453, 3.627], [8.66, 4.712, 4.034], [2.671, 3.885, 10.251], [1.417, 1.703, 0.994], [5.353, 9.41, 8.885], [7.158, 7.516, 0.902], [9.935, 1.076, 9.474], [4.949, 8.767, 1.449], [3.485, 6.435, 3.225], [4.582, 2.066, 7.681], [1.724, 6.562, 0.737], [0.056, 8.652, 7.366], [2.732, 10.111, 7.743], [3.363, 8.367, 9.968], [7.47, 2.238, 2.946], [9.995, 6.593, 9.544], [0.237, 6.165, 6.338], [5.249, 5.721, 6.053], [6.671, 0.695, 6.521], [4.783, 5.727, 0.481], [8.944, 0.906, 1.186], [8.537, 7.553, 3.729], [4.631, 6.442, 8.512], [7.225, 9.813, 2.63], [1.758, 1.742, 8.461], [7.244, 4.674, 1.095], [2.862, 4.949, 7.877], [5.171, 2.882, 4.757], [1.05, 9.64, 10.239], [9.673, 3.313, 6.376], [0.039, 9.714, 2.158], [3.872, 9.346, 4.057], [7.951, 5.878, 6.422], [5.585, 8.423, 6.348], [2.128, 4.395, 2.481], [3.747, 0.767, 5.673], [0.387, 4.246, 8.582], [8.123, 4.714, 8.827], [8.209, 9.709, 8.979], [4.979, 0.934, 2.81], [6.946, 3.532, 6.602], [10.474, 2.719, 3.171], [9.622, 5.621, 1.68], [7.491, 2.019, 9.13], [6.412, 0.544, 0.3], [9.24, 0.422, 4.333], [5.906, 7.484, 3.517], [3.761, 0.999, 10.062], [10.455, 0.526, 6.524], [2.786, 7.552, 6.275], [9.704, 3.549, 0.223], [5.29, 2.974, 0.974], [0.919, 8.676, 4.587], [5.37, 4.42, 2.859], [2.547, 5.271, 5.404], [8.166, 8.45, 6.324], [2.307, 8.566, 2.222], [0.743, 6.395, 3.672], [1.844, 2.589, 5.979], [5.377, 4.055, 9.084]], "Sc": [[8.863, 3.637, 2.11], [0.117, 1.961, 5.086], [9.415, 6.947, 7.668], [0.63, 5.046, 10.376], [1.219, 4.346, 6.821], [8.3, 6.087, 10.478], [6.701, 7.148, 5.303], [3.821, 9.237, 6.043]], "Si": [[1.278, 9.469, 3.15], [5.653, 4.558, 1.248]]}}, "run_times": ["melt and quench on the learned potential PET-MAD-S 1.6 (with VASP's single points, to correct its pressure), 6 runs (100 to 103 atoms): 4,283 to 8,018 s each on 4 vCPUs (AMD EPYC).", "r²SCAN+rVV10 relaxation in VASP, 6 runs (100 to 103 atoms): 247 to 850 s each on 16 vCPUs (AMD EPYC, Intel Xeon).", "r²SCAN response to a field in VASP, 4 runs (100 to 103 atoms): 814 to 1,452 s each on 16 vCPUs (AMD EPYC).", "r²SCAN+rVV10 force constants in VASP, 4 runs (100 to 103 atoms): 449 to 713 s each on 16 vCPUs (AMD EPYC).", "r²SCAN+rVV10 elastic constants in VASP, 6 runs (100 to 103 atoms): 643 to 1,101 s each on 16 vCPUs (AMD EPYC).", "HSE06 levels in VASP, 4 runs (100 to 103 atoms): 94 to 320 s each on 16 vCPUs (AMD EPYC, Intel Xeon).", "r²SCAN optical spectrum in VASP, 4 runs (100 to 103 atoms): 450 to 821 s each on 16 vCPUs (AMD EPYC, Intel Xeon)."]}